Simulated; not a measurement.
{"formula": "NiGa2O4", "space_group": "R3m", "property": "electric field gradients and quadrupole couplings", "method": {"name": "r²SCAN+U (U = 2.4 eV on Ni)", "program": "our DFT code", "known_error": "In our tests on 74 crystals, none a known magnet or with a U, 83 quadrupole couplings lay typically 10% from the measured ones, but small ones can be far off, and in four salts with nearly degenerate d orbitals Fe's Mössbauer splittings were mostly 1.6 to 3 times too large."}, "notes": ["The gradients are for atoms at rest. Vzz is the tensor's principal value of largest size. A coupling is the size of eQVzz/h, for the isotope's tabulated quadrupole moment Q (Stone, IAEA, INDC(NDS)-0833, 2021). A site's number counts its element's sites in the structure's order.", "The gradients are those of the magnetic state, whose order, uneven filling of the orbitals or slight distortion can give a site a gradient or an asymmetry that the structure's symmetry forbids. Where it makes a site's atoms differ, the largest is given. An NQR line leaves out the hyperfine field of that order, which would split it.", "The remaining notes are on the crystal's structure and ground state.", "In our tests on oxides of divalent Mn or Ni, the gap in r²SCAN with a U was mostly too narrow, by up to 1.8 eV.", "r²SCAN+U can choose the wrong magnetic order, or give one to a crystal that really has none."], "caution": "Some of these results are doubtful; see the notes after them.", "values": {"sites": {"Ni1": {"Vzz_1e21_V_per_m2": 0.155, "asymmetry": 0.0, "isotope": "61Ni", "quadrupole_coupling_size_MHz": 0.607, "highest_NQR_line_MHz": 0.304}, "Ni2": {"Vzz_1e21_V_per_m2": -5.67, "asymmetry": 0.0, "isotope": "61Ni", "quadrupole_coupling_size_MHz": 22.2, "highest_NQR_line_MHz": 11.1}, "Ga1": {"Vzz_1e21_V_per_m2": 1.87, "asymmetry": 0.0, "Vzz_axis": "along c (towards a neighbouring O)", "isotope": "69Ga", "quadrupole_coupling_size_MHz": 7.72, "highest_NQR_line_MHz": 3.86}, "Ga2": {"Vzz_1e21_V_per_m2": 2.56, "asymmetry": 0.37, "Vzz_axis": "at 85° to its shortest bond (to O)", "isotope": "69Ga", "quadrupole_coupling_size_MHz": 10.6, "highest_NQR_line_MHz": 5.41}, "O1": {"Vzz_1e21_V_per_m2": -0.126, "asymmetry": 0.0, "isotope": "17O", "quadrupole_coupling_size_MHz": 0.078, "highest_NQR_line_MHz": 0.023}, "O2": {"Vzz_1e21_V_per_m2": 6.28, "asymmetry": 0.0, "isotope": "17O", "quadrupole_coupling_size_MHz": 3.89, "highest_NQR_line_MHz": 1.17}, "O3": {"Vzz_1e21_V_per_m2": -2.74, "asymmetry": 0.49, "isotope": "17O", "quadrupole_coupling_size_MHz": 1.7, "highest_NQR_line_MHz": 0.488}, "O4": {"Vzz_1e21_V_per_m2": 6.67, "asymmetry": 0.44, "isotope": "17O", "quadrupole_coupling_size_MHz": 4.13, "highest_NQR_line_MHz": 1.2}}}, "structure": {"cell": {"a": 5.861, "c": 14.45}, "sites": [["Ni", "3a", 0, 0, 0], ["Ni", "3a", 0, 0, 0.3737], ["Ga", "3a", 0, 0, 0.6184], ["Ga", "9b", 0.1693, 0.8307, 0.83], ["O", "3a", 0, 0, 0.2366], ["O", "3a", 0, 0, 0.7524], ["O", "9b", 0.1551, 0.8449, 0.0893], ["O", "9b", 0.1754, 0.8246, 0.5753]], "relaxed_in": "r²SCAN+U (U = 2.4 eV on Ni)", "starting_structure": "a calculated one from the Alexandria database"}, "ground_state": {"method": "r²SCAN+U", "program": "our DFT code", "energy_above_hull_meV_per_atom": 65, "magnetic_order": "antiferromagnetic"}, "notes_on_the_results": {"notes": ["By Löwdin's projections, Ga1's p orbital along the axis of Vzz holds 0.41 electrons, and the two across it 0.41 each on average; Ga2's p orbital along the axis of Vzz holds 0.43 electrons, and the two across it 0.44 each on average. These counts move charge from anions to cations, so they compare only between sites with like neighbours, and to about 0.03 electron. In our tests an imbalance of under 0.2 electron followed the gradient poorly.", "The gradient at Ni1 and Ni2 is less sure than the known error says. In our repeats of gradients over 0.3 × 10²¹ V/m² that passed our other checks, our DFT code's and VASP's sizes differed by over a quarter at 17 of 48 sites of Ni and 12 of 44 of Ir, against 4% of all others.", "The remaining notes are on the crystal's structure and ground state.", "The crystal lies 65 meV per atom above another structure of this formula, one from OQMD in space group P4_122."]}, "run_times": {"this_property": ["Our DFT code, r²SCAN+U single point with electric field gradients (28 atoms, 200 k-points, spin-polarised): 60 s on 16 vCPUs (AMD EPYC).", "Our DFT code, r²SCAN+U single point (28 atoms, 200 k-points, spin-polarised): 58 s on 16 vCPUs (AMD EPYC).", "Together these used 31 vCPU-minutes."]}}